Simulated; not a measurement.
{"formula": "Cs3Hg2Br7", "space_group": "Cmmm", "property": "band gap", "method": {"name": "HSE06, without phonons or spin–orbit coupling, but for the values that name the coupling", "program": "dft", "known_error": "In our tests on 27 semiconductors to which it gave under 1 eV, HSE06 missed the measured gap by 0.2 eV on average."}, "notes": ["The change that spin–orbit coupling makes to the gap is from HSE06 made self-consistent with it.", "Coordinates of k are in the reciprocal axes of the conventional cell."], "structure": {"cell": {"a": 5.668, "b": 27.135, "c": 5.505}, "sites": [["Cs", "2a", 0, 0, 0], ["Cs", "4i", 0, 0.186, 0], ["Hg", "4j", 0, 0.3962, 0.5], ["Br", "2c", 0.5, 0, 0.5], ["Br", "4i", 0, 0.402, 0], ["Br", "4j", 0, 0.0971, 0.5], ["Br", "4j", 0, 0.2966, 0.5]], "relaxed_in": "r²SCAN+rVV10", "starting_structure": "a calculated one from the Alexandria database"}, "values": {"band_gap_eV": 0.71, "gap_type": "indirect", "valence_top_at": "zone-boundary point k = (0, 0, 0.5)", "conduction_bottom_at": "Γ", "least_direct_gap_eV": 1.68, "least_direct_gap_at": "Γ", "band_gap_with_spin_orbit_eV": 0.66, "least_direct_gap_with_spin_orbit_eV": 1.55}, "ground_state": {"method": "r²SCAN+rVV10", "program": "dft", "energy_above_hull_meV_per_atom": 14, "band_gap_eV": 0.24, "band_gap_with_spin_orbit_eV": 0.2, "magnetic_order": "none"}, "run_times": {"this_property": ["HSE06 single point with band energies (12 atoms, 45 k-points, bands at 6 k-points): 30 s on 32 vCPUs (Intel Xeon).", "HSE06 single point with band energies (12 atoms, 9 k-points, bands at 2 k-points): 12 s on 16 vCPUs (Intel Xeon).", "HSE06+SOC single point with band energies (12 atoms, 9 k-points, bands at 2 k-points): 52 s on 16 vCPUs (AMD EPYC).", "Together these used 33 vCPU-minutes."]}}